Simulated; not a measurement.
{"formula": "LaY3Mg6", "space_group": "P2_1/m", "property": "electric field gradients and quadrupole couplings", "method": {"name": "r²SCAN", "program": "dft", "known_error": "In our tests on 74 crystals, none a known magnet or with a U, 83 quadrupole couplings lay typically 10% from the measured ones, but small ones can be far off, and in four salts with nearly degenerate d orbitals Fe's Mössbauer splittings were mostly 1.6 to 3 times too large."}, "notes": ["The gradients are for atoms at rest. Vzz is the tensor's principal value of largest size. A coupling is the size of eQVzz/h, for the isotope's tabulated quadrupole moment Q (Stone, IAEA, INDC(NDS)-0833, 2021). A site's number counts its element's sites in the structure's order.", "The gradients are those of the magnetic state, whose order, uneven filling of the orbitals or slight distortion can give a site a gradient or an asymmetry that the structure's symmetry forbids. Where it makes a site's atoms differ, the largest is given. An NQR line leaves out the hyperfine field of that order, which would split it."], "caution": "Some of these results are doubtful; see the notes after them.", "values": {"sites": {"La": {"Vzz_1e21_V_per_m2": 1.46, "asymmetry": 0.68, "Vzz_axis": "along b", "isotope": "139La", "quadrupole_coupling_size_MHz": 7.28, "highest_NQR_line_MHz": 1.48}, "Y1": {"Vzz_1e21_V_per_m2": -0.74, "asymmetry": 0.08}, "Y2": {"Vzz_1e21_V_per_m2": 2.31, "asymmetry": 0.87}, "Y3": {"Vzz_1e21_V_per_m2": -3.33, "asymmetry": 0.75}, "Mg1": {"Vzz_1e21_V_per_m2": -0.25, "asymmetry": 0.5, "isotope": "25Mg", "quadrupole_coupling_size_MHz": 1.22, "highest_NQR_line_MHz": 0.35}, "Mg2": {"Vzz_1e21_V_per_m2": -0.48, "asymmetry": 0.47, "isotope": "25Mg", "quadrupole_coupling_size_MHz": 2.31, "highest_NQR_line_MHz": 0.667}, "Mg3": {"Vzz_1e21_V_per_m2": 0.25, "asymmetry": 0.55, "isotope": "25Mg", "quadrupole_coupling_size_MHz": 1.23, "highest_NQR_line_MHz": 0.35}, "Mg4": {"Vzz_1e21_V_per_m2": -0.11, "asymmetry": 0.3, "isotope": "25Mg", "quadrupole_coupling_size_MHz": 0.537, "highest_NQR_line_MHz": 0.158}, "Mg5": {"Vzz_1e21_V_per_m2": 0.39, "asymmetry": 0.1, "isotope": "25Mg", "quadrupole_coupling_size_MHz": 1.87, "highest_NQR_line_MHz": 0.561}, "Mg6": {"Vzz_1e21_V_per_m2": -0.52, "asymmetry": 0.61, "isotope": "25Mg", "quadrupole_coupling_size_MHz": 2.48, "highest_NQR_line_MHz": 0.701}}}, "structure": {"cell": {"a": 9.353, "b": 5.343, "c": 11.412, "beta": 106.08}, "sites": [["La", "2e", 0.0546, 0.25, 0.3957], ["Y", "2e", 0.2461, 0.25, 0.0016], ["Y", "2e", 0.4564, 0.25, 0.6076], ["Y", "2e", 0.6491, 0.25, 0.2035], ["Mg", "2e", 0.149, 0.25, 0.7097], ["Mg", "2e", 0.348, 0.25, 0.2964], ["Mg", "2e", 0.5528, 0.25, 0.9032], ["Mg", "2e", 0.7436, 0.25, 0.5068], ["Mg", "2e", 0.8502, 0.25, 0.8057], ["Mg", "2e", 0.948, 0.25, 0.0956]], "relaxed_in": "r²SCAN", "starting_structure": "a calculated one from the Alexandria database"}, "ground_state": {"method": "r²SCAN", "program": "dft", "energy_above_hull_meV_per_atom": 41, "magnetic_order": "ferromagnetic", "kind_of_order_is_decided_in_this_method": false}, "notes_on_the_results": {"notes": ["At Y1, Y2, Y3, Mg1, Mg2, Mg3, Mg4, Mg5 and Mg6, a coarser mesh of k-points may change the gradient by up to a quarter, or by 0.04 × 10²¹ V/m² where it is small.", "Where the asymmetry is near 1, Vzz's sign and axis say little.", "The remaining notes are on the crystal's structure and ground state.", "The magnetic order is undecided, since the lowest states are too close to rank with confidence. DFT often gives a metal weak moments that the real one lacks, so this one's may not be real."]}, "run_times": {"this_property": ["r²SCAN single point with electric field gradients, 2 runs (20 atoms, spin-polarised): 91 s (168 k-points) and 2.9 min (320 k-points) on 16 vCPUs (Intel Xeon)."]}}